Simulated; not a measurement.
{"formula": "TlSm2F7", "space_group": "Cmmm", "property": "refractive index and optical absorption", "method": {"name": "r²SCAN by independent particles, moved to HSE06's gap, without excitons, local fields, phonons or spin–orbit coupling", "program": "Our DFT code (and our DFT code for the ground state's spin–orbit coupling)", "known_error": "We have no test with 4f electrons held in the core, and in our tests on 54 other crystals with direct gaps over 1.2 eV, it missed the refractive index measured below the gap by 3% on average."}, "notes": ["If p, d or f levels of Tl form a band edge, spin–orbit coupling mixes them, which can shrink the spread between polarisations. The 4f electrons of Sm are held in the core, so every transition from or to them is missing, and the real crystal can absorb light below these onsets.", "The onsets share the error of HSE06's gap. In our tests on ten halides of Tl or Pb, HSE06 without spin–orbit coupling missed the measured gap by 0.3 eV on average, either way.", "In our tests on five halides of Tl or Pb, HSE06's gap with the coupling was 0.4 to 1.0 eV narrower than the measured one.", "Coordinates of k are in the reciprocal axes of the conventional cell.", "The remaining notes are on the crystal's structure and ground state.", "Sm is calculated as trivalent, with its 4f electrons held in the core, so their moment and levels are left out. Its PAW file is pslibrary's, regenerated with an added f projector that was set by agreement with VASP.", "Sm's empty 4f level may really lie below the conduction band, and narrow the gap.", "The gap in r²SCAN is usually too narrow, unless a real 4f level lies inside it.", "With spin–orbit coupling a gap in r²SCAN is usually too narrow, so it needn't be nearer the real one than the gap without."], "structure": {"cell": {"a": 7.213, "b": 11.506, "c": 4.46}, "sites": [["Tl", "2a", 0, 0, 0], ["Sm", "4j", 0, 0.3053, 0.5], ["F", "2c", 0.5, 0, 0.5], ["F", "4i", 0, 0.2826, 0], ["F", "8q", 0.19, 0.1431, 0.5]], "relaxed_in": "r²SCAN", "starting_structure": "a calculated one from the Alexandria database"}, "values": {"refractive_index_at_long_wavelengths": 1.56, "electronic_permittivity": 2.42, "refractive_index_at_589_nm": 1.57, "refractive_index_at_589_nm_by_polarisation": {"along a": 1.57, "along b": 1.58, "along c": 1.57}, "birefringence_at_long_wavelengths": 0.01, "birefringence_at_589_nm": 0.011, "abbe_number": 56, "onset_of_direct_absorption_at_1_per_μm_eV": 6.9, "onset_above_band_gap_eV": 0.23, "onset_of_direct_absorption_at_10_per_μm_eV": 7.2, "direct_absorption_at_589_nm_per_μm": 0, "efficiency_of_an_ideal_solar_cell_0.5_μm_thick_by_direct_absorption_percent": 0.0}, "ground_state": {"method": "r²SCAN", "program": "Our DFT code, and our DFT code for spin–orbit coupling", "energy_above_hull_meV_per_atom": 78, "magnetic_order_without_4f_moments": "none"}, "notes_on_the_results": {"notes": ["Every transition is moved up by 0.94 eV, which makes the least direct gap 6.90 eV, as in HSE06. The band gap in HSE06 is 6.67 eV, and without phonons nothing is absorbed between the two.", "The transition across r²SCAN's least direct gap, at the zone-boundary point k = (0.5, 0.5, 0), is allowed: its Kane energy 2|p|²/m is 1.41 eV, as a mean over polarisations (2.8 along a, 1.5 along b and 0.00 along c).", "Some polarisation reaches 1 per μm at 6.90 eV, and at 7.64 eV all of them do, a spread of 0.74 eV. By axis, it is first reached at 6.90 eV along a, 6.90 eV along b and 7.64 eV along c.", "Up to 14 eV, the mean ε₂, smoothed by 0.1 eV, has peaks of 2.5 at 8.5 eV, 2.5 at 10.7 eV and 3.0 at 12.6 eV.", "The mean indices, the absorption, its onsets and the efficiency are from n and k averaged over the three principal polarisations, whose permittivities are the eigenvalues of the complex tensor. The electronic permittivity is the mean of those eigenvalues in the static limit, and so needn't be the mean index squared.", "Spin–orbit coupling, which is left out, narrows the least direct gap by an estimated 0.30 eV, and may move the onsets by as much. That estimate is from r²SCAN's gaps with and without the coupling, in our DFT code.", "The remaining notes are on the crystal's structure and ground state.", "The earlier builds can't add it with PAW files that hold 4f electrons in the core. The two runs' gaps are 5.56 eV with the coupling and 5.85 eV without it, and the gap that is given adds that change to the ground state's own."]}, "run_times": {"this_property": ["Our DFT code, HSE06 single point with band energies (10 atoms, 45 k-points, bands at 5 k-points): 79 s on 16 vCPUs (Intel Xeon).", "Our DFT code, r²SCAN single point with independent-particle optics (10 atoms, 96 k-points, 24-point k-mesh for the optics, 92 bands, k·p interpolation between the k-points): 54 s on 4 vCPUs (Intel Xeon).", "Our DFT code, r²SCAN single point with independent-particle optics (10 atoms, 96 k-points, 1 k-point for the optics, 35 empty bands): 20 s on 4 vCPUs (Intel Xeon).", "Together these used 26 vCPU-minutes."]}}